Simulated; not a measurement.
{"formula": "Y3Pt4Ge13", "space_group": "Cc", "property": "electric field gradients and quadrupole couplings", "method": {"name": "r²SCAN", "program": "dft", "known_error": "These runs use's own PAW data, which differ from the ground state's."}, "notes": ["The gradients are for atoms at rest. Vzz is the tensor's principal value of largest size. A coupling is the size of eQVzz/h, for the isotope's tabulated quadrupole moment Q (Stone, IAEA, INDC(NDS)-0833, 2021). A site's number counts its element's sites in the structure's order.", "Spin–orbit coupling is left out, which can move the gradients at and beside Pt. In our tests it moved some heavy elements' by next to nothing, and Bi's in Bi₂Se₃ by over half."], "caution": "Some of these results are doubtful; see the notes after them.", "values": {"sites": {"Y1": {"Vzz_1e21_V_per_m2": 6.38, "asymmetry": 0.16}, "Y2": {"Vzz_1e21_V_per_m2": 4.87, "asymmetry": 0.3}, "Y3": {"Vzz_1e21_V_per_m2": 4.4, "asymmetry": 0.12}, "Pt1": {"Vzz_1e21_V_per_m2": 4.95, "asymmetry": 0.54, "Vzz_axis": "at 44° to its shortest bond (to Ge)"}, "Pt2": {"Vzz_1e21_V_per_m2": 6.21, "asymmetry": 0.12, "Vzz_axis": "at 79° to its shortest bond (to Ge)"}, "Pt3": {"Vzz_1e21_V_per_m2": 5.25, "asymmetry": 0.47, "Vzz_axis": "at 70° to its shortest bond (to Ge)"}, "Pt4": {"Vzz_1e21_V_per_m2": 3.82, "asymmetry": 0.95, "Vzz_axis": "at 77° to its shortest bond (to Ge)"}, "Ge1": {"Vzz_1e21_V_per_m2": 8.65, "asymmetry": 0.57, "isotope": "73Ge", "quadrupole_coupling_size_MHz": 41.0, "highest_NQR_line_MHz": 6.65}, "Ge2": {"Vzz_1e21_V_per_m2": -2.32, "asymmetry": 0.65, "isotope": "73Ge", "quadrupole_coupling_size_MHz": 11.0, "highest_NQR_line_MHz": 1.77}, "Ge3": {"Vzz_1e21_V_per_m2": 9.38, "asymmetry": 0.34, "isotope": "73Ge", "quadrupole_coupling_size_MHz": 44.5, "highest_NQR_line_MHz": 7.34}, "Ge4": {"Vzz_1e21_V_per_m2": 7.46, "asymmetry": 0.43, "isotope": "73Ge", "quadrupole_coupling_size_MHz": 35.4, "highest_NQR_line_MHz": 5.81}, "Ge5": {"Vzz_1e21_V_per_m2": 8.48, "asymmetry": 0.53, "isotope": "73Ge", "quadrupole_coupling_size_MHz": 40.2, "highest_NQR_line_MHz": 6.54}, "Ge6": {"Vzz_1e21_V_per_m2": 5.49, "asymmetry": 0.09, "isotope": "73Ge", "quadrupole_coupling_size_MHz": 26.0, "highest_NQR_line_MHz": 4.34}, "Ge7": {"Vzz_1e21_V_per_m2": 1.67, "asymmetry": 0.85, "isotope": "73Ge", "quadrupole_coupling_size_MHz": 7.89, "highest_NQR_line_MHz": 1.24}, "Ge8": {"Vzz_1e21_V_per_m2": 2.61, "asymmetry": 0.09, "isotope": "73Ge", "quadrupole_coupling_size_MHz": 12.4, "highest_NQR_line_MHz": 2.06}, "Ge9": {"Vzz_1e21_V_per_m2": 3.64, "asymmetry": 0.25, "isotope": "73Ge", "quadrupole_coupling_size_MHz": 17.3, "highest_NQR_line_MHz": 2.86}, "Ge10": {"Vzz_1e21_V_per_m2": 9.21, "asymmetry": 0.65, "isotope": "73Ge", "quadrupole_coupling_size_MHz": 43.7, "highest_NQR_line_MHz": 7.02}, "Ge11": {"Vzz_1e21_V_per_m2": 8.13, "asymmetry": 0.71, "isotope": "73Ge", "quadrupole_coupling_size_MHz": 38.5, "highest_NQR_line_MHz": 6.15}, "Ge12": {"Vzz_1e21_V_per_m2": 3.49, "asymmetry": 0.34, "isotope": "73Ge", "quadrupole_coupling_size_MHz": 16.5, "highest_NQR_line_MHz": 2.73}, "Ge13": {"Vzz_1e21_V_per_m2": 11.0, "asymmetry": 0.35, "isotope": "73Ge", "quadrupole_coupling_size_MHz": 52.3, "highest_NQR_line_MHz": 8.63}}}, "structure": {"cell": {"a": 12.765, "b": 12.739, "c": 9.122, "beta": 90.45}, "sites": [["Y", "4a", 0, 0.0006, 0], ["Y", "4a", 0.124, 0.3756, 0.7561], ["Y", "4a", 0.3791, 0.1202, 0.755], ["Pt", "4a", 0.0028, 0.249, 0.5041], ["Pt", "4a", 0.0037, 0.252, 1.0024], ["Pt", "4a", 0.2511, -0.0007, 0.4966], ["Pt", "4a", 0.258, 0.4984, 0.5075], ["Ge", "4a", 0.0036, 0.158, 0.7539], ["Ge", "4a", 0.0603, 0.1755, 0.2551], ["Ge", "4a", 0.0748, 0.4281, 0.0802], ["Ge", "4a", 0.093, 0.4114, 0.3927], ["Ge", "4a", 0.1571, 0.015, 0.7496], ["Ge", "4a", 0.1934, 0.1922, 0.5333], ["Ge", "4a", 0.1996, 0.1952, 0.9956], ["Ge", "4a", 0.2489, 0.2437, 0.2546], ["Ge", "4a", 0.3147, 0.4258, 0.2554], ["Ge", "4a", 0.3367, 0.3319, 0.61], ["Ge", "4a", 0.334, 0.3319, 0.9038], ["Ge", "4a", 0.3799, 0.1232, 0.363], ["Ge", "4a", 0.4224, 0.0771, 0.0889]], "relaxed_in": "r²SCAN", "starting_structure": "a calculated one from the Materials Project"}, "ground_state": {"method": "r²SCAN", "program": "dft", "energy_above_hull_meV_per_atom": 93, "magnetic_order": "none"}, "notes_on_the_results": {"notes": ["By Löwdin's projections in the DFT code, Pt1's d orbitals hold 8.90 electrons, and dxy + dx²−y² − (dxz + dyz)/2 − dz² is +0.04, with z along the axis of Vzz; Pt2's d orbitals hold 8.89 electrons, and dxy + dx²−y² − (dxz + dyz)/2 − dz² is +0.09, with z along the axis of Vzz; Pt3's d orbitals hold 8.89 electrons, and dxy + dx²−y² − (dxz + dyz)/2 − dz² is +0.09, with z along the axis of Vzz. These counts move charge from anions to cations, so they compare only between sites with like neighbours, and to about 0.03 electron. A positive imbalance makes Vzz more positive, but uneven p orbitals, which aren't counted, often outweigh it.", "The gradient at Pt1, Pt2, Pt3 and Pt4 is what is left of large parts that cancel.", "At Y1, Y2, Y3, Ge1, Ge2, Ge3, Ge4, Ge5, Ge6, Ge7, Ge8, Ge9, Ge10, Ge11, Ge12 and Ge13, a coarser mesh of k-points may change the gradient by up to a quarter, or by 0.04 × 10²¹ V/m² where it is small.", "We haven't compared a gradient at Pt1, Pt2, Pt3 and Pt4 with measurement, so the known error doesn't cover it.", "Where the asymmetry is near 1, Vzz's sign and axis say little."]}, "run_times": {"this_property": ["r²SCAN single point with electric field gradients (40 atoms, 128 k-points): 6.1 min on 16 vCPUs (Intel Xeon).", "r²SCAN single point with electric field gradients on a coarser k-mesh as a check (40 atoms, 96 k-points): 2.5 min on 16 vCPUs (Intel Xeon).", "r²SCAN single point (40 atoms, 128 k-points): 4.9 min on 16 vCPUs (Intel Xeon).", "Together these used 3.6 vCPU-hours."]}}